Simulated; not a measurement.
{"formula": "KAg2IrCl6", "space_group": "R-3", "property": "effective masses", "method": {"name": "r²SCAN+rVV10 without spin–orbit coupling or phonons, as the bare bands' conductivity masses, averaged over each edge's carriers at 300 K", "program": "The DFT code and BoltzTraP2 26.3.1"}, "notes": ["A carrier's mass is the harmonic mean over directions.", "The distance to the next band is the least at one k-point, among the states within 0.1 eV of the edge.", "Spin–orbit coupling on its heavy atoms can change the masses markedly.", "Coordinates of k are in the reciprocal axes of the conventional cell.", "The remaining notes are on the crystal's structure and ground state.", "r²SCAN+rVV10 puts Cu's and Ag's filled d levels too high, so such a compound's gap is typically 1 to 2 eV too narrow, and can close."], "caution": "Some of these results are doubtful; see the notes after them.", "structure": {"cell": {"a": 6.665, "c": 20.228}, "sites": [["K", "3a", 0, 0, 0], ["Ag", "6c", 0, 0, 0.1815], ["Ir", "3b", 0, 0, 0.5], ["Cl", "18f", 0.0095, 0.2924, 0.5672]], "relaxed_in": "r²SCAN+rVV10", "starting_structure": "a calculated one from the Alexandria database"}, "values": {"electron_mass_mₑ": 6.7, "electron_masses_by_direction_mₑ": {"in the ab plane": 6.8, "along c": 6.5}, "electron_density_of_states_mass_mₑ": 14, "effective_density_of_conduction_states_at_300_K_per_cm3": 1.3e+21, "conduction_bottom_at": "zone-boundary point k = (0, 0.5, 1)", "distance_to_the_next_conduction_band_eV": 0.01, "hole_mass_mₑ": 3.1, "hole_masses_by_direction_mₑ": {"in the ab plane": 2.4, "along c": 9.1}, "hole_density_of_states_mass_mₑ": 7.0, "effective_density_of_valence_states_at_300_K_per_cm3": 4.7e+20, "valence_top_at": "zone-boundary point k = (0, 0.5, 1)", "distance_to_the_next_valence_band_eV": 0.01}, "ground_state": {"method": "r²SCAN+rVV10", "program": "dft", "energy_above_hull_meV_per_atom": 35, "magnetic_order": "none"}, "notes_on_the_results": {"on_the_method": {"known_error": "We have no test on bands as narrow as its electrons' and holes', whose masses depend strongly on the functional, and whose real carriers often hop as small polarons."}}, "run_times": {"this_property": ["r²SCAN+rVV10 single point with band energies, 2 runs (10 atoms, 50 k-points): 9 s (bands at 18 k-points) and 11 s (bands at 36 k-points) on 4 vCPUs (AMD EPYC).", "r²SCAN+rVV10 single point with band energies, 4 runs (10 atoms, 50 k-points): from 10 s (bands at 264 k-points) to 15 s (bands at 262 k-points) on 16 vCPUs, summing to 48 s.", "BoltzTraP2, band interpolation and Boltzmann transport (10 atoms, 6 bands, 552 irreducible k-points): 19 s on 4 vCPUs (AMD EPYC).", "Together these used 15 vCPU-minutes."]}}